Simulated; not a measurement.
{"formula": "PrTiGe", "space_group": "P4/nmm", "property": "vacancy", "of": {"defect": "Pr vacancy", "charge": 0}, "method": {"name": "r²SCAN supercell, relaxed in a fixed cell", "program": "our DFT code", "known_error": "In 25 pure metals the vacancy's energy was 0.3 eV from the measured one on average and up to 1.1 eV off; no alloy or metallic compound was checked, and of magnetic compounds only two oxides, whose O vacancies were 0.3 and 0.9 eV too high."}, "notes": ["It is in an antiferromagnetic supercell of 48 atoms that repeats every 10.0 Å.", "The 4f electrons of Pr are held in the core, so their moments are left out, and their number can't change beside a vacancy.", "In the compound the chemical potential of Pr is at most its element's, and wherever it is lower, the vacancy costs less by as much.", "The remaining notes are on the crystal's structure and ground state.", "Pr is calculated as trivalent, with its 4f electrons held in the core, so their moment and levels are left out. Its PAW file is pslibrary's, regenerated with an added f projector that was set by agreement with VASP.", "r²SCAN can give a metal moments that are too large, or that the real one lacks, and can choose the wrong order."], "caution": "Some of these results are doubtful; see the notes after them.", "values": {"formation_energy_with_its_atom_put_in_its_element_eV": 2.99, "element_as": "double hcp Pr (space group P6_3/mmc)", "change_of_net_moment_without_4f_moments_muB": null}, "structure": {"origin_choice": 2, "cell": {"a": 4.127, "c": 8.15}, "sites": [["Pr", "2c", 0.25, 0.25, 0.3485], ["Ti", "2a", 0.75, 0.25, 0], ["Ge", "2c", 0.25, 0.25, 0.7816]], "relaxed_in": "r²SCAN", "starting_structure": "a measured one from the Crystallography Open Database"}, "ground_state": {"method": "r²SCAN", "program": "our DFT code", "energy_above_hull_meV_per_atom": 5, "magnetic_order_without_4f_moments": "antiferromagnetic", "kind_of_order_is_decided_in_this_method": false}, "notes_on_the_results": {"notes": ["Another defect let the crystal relax to a form that is 10 meV per atom lower, so the crystal may be unstable, though in a metal so small a gain may come from the sampling of k-points.", "A magnetic order or a slight distortion makes its Pr atoms unlike, and this is the cheapest that was calculated.", "Relaxing moves the nearest atoms: 5 Ge by 0.05 Å outwards on average; 4 Ti by 0.03 Å inwards.", "The defect could be counted from the undistorted perfect supercell, which has 0.0 μB, or from the one relaxed without it, which has 5.3, so its moment is unsure.", "Relaxed again without the vacancy, the supercell stays 0.06 eV above the undistorted crystal, so the vacancy is set against the undistorted one, with only 0.05 eV taken off for that. A learned potential (PET-OMat) gave DFT its first guesses, and found no other low minimum by pushing the atoms around this vacancy. Also relaxed: another Pr, 0.07 eV higher (its largest move is Ge's 0.12 Å).", "The remaining notes are on the crystal's structure and ground state.", "The crystal lies 5 meV per atom above another structure of this formula, one built by analogy in space group I4/mmm.", "In its magnetic order, a distortion shifts atoms by up to 0.06 Å, which is averaged out in the structure that is given."]}, "run_times": {"this_property": ["The learned potential PET-OMat, relaxations of a supercell with a vacancy (47 atoms, 2 defect positions): 27 s on 16 vCPUs (AMD EPYC).", "Our DFT code, r²SCAN relaxation in a fixed cell, 3 runs (16 k-points, spin-polarised, 5 steps): from 2.0 min (47 atoms) to 5.0 min (48 atoms) on 16 vCPUs (Intel Xeon), summing to 9.6 min.", "Our DFT code, r²SCAN single point, 7 runs (spin-polarised): from 48 s (24 atoms, 32 k-points) to 11 min (47 atoms, 128 k-points) on 16 vCPUs (Intel Xeon), summing to 32 min.", "Together these used 11 vCPU-hours.", "Its runs, timed or not, include those on the perfect crystal, but not any shared ones behind its element's energy."]}}